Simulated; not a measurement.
{"material": "amorphous SiO₂/largely crystalline HfO₂ with an oxide layer of 50% Ba and 50% Bi", "family": "dipole layers between amorphous silica and largely crystalline hafnia", "design": {"dopant": "Ba", "codopant": "Bi", "share": 50}, "added_cations_1e14_per_cm2": {"Ba": 3.63, "Bi": 3.63}, "method": "Learned potentials made this structure. NEP89 quenched the two films, and PET-MAD relaxed them, and then, with every mass set to 25 u, melted the middle of the stack at 5000 K, held it at 3200 K for 4.5 ps, cooled it to 1400 K in 9 ps and then to 100 K, and relaxed it. r²SCAN at 500 eV (PAW, Γ point, dipole correction) then relaxed it for up to 12 steps, towards 0.12 eV/Å. Atoms tagged 0 stayed where the potentials put them, and those tagged 2 moved as one body. The undoped stacks' and crystalline oxides' values were calculated beforehand in the DFT code, with the same PAW files. A threshold shift is the vacuum step of a blank, which is the same stack with a layer of HfO₂, less this stack's.", "check_against_measurements": "This method missed its check: for six elements, differences between mean shifts were 0.32 V off, where 0.25 was allowed and predicting no change gives 0.44. That supports a large change's direction, and not its size. The other quantities are unchecked. No measured shift was compared for Ba. No measured shift was compared for Bi.", "limits": "There is no silicon channel, gate metal or fixed charge, and the layer was put at the interface by hand. The potentials have no explicit long-range electrostatics. PET-MAD's energies favour large dipoles more than r²SCAN's do, so it probably exaggerates differences between layers. The slab's free faces can set its gap. The melt's height is fixed by an assumed volume for each oxide, which the added thickness mostly repeats.", "note": "This is one small glass. Its step scatters from glass to glass by 0.6 to 1.2 V, depending on the layer, so only the mean of many is a prediction. A state's shares are as the DFT code divides it among the atoms, and another division would give other shares.", "zero_of_the_shifts": "The blank only adds HfO₂ to HfO₂, which should shift nothing, yet its vacuum step lies 0.26 ± 0.05 V from that of the stack with no layer, for an unknown cause. So the zero of these shifts is unsure by about that much, and those from the blank were mostly more negative than the measured ones.", "threshold_shift_of_all_cells_V": {"mean": -1.156, "standard_error": 0.077, "cells": 127, "mean_from_the_stack_with_no_layer": -0.893}, "r2SCAN": {"vacuum_step_hafnia_less_silica_eV": -2.348, "slab_gap_eV": 2.84, "highest_filled_state_shares": {"O": 0.95, "Si": 0.02, "Hf": 0.0, "Ba": 0.01, "Bi": 0.01}, "lowest_empty_state_shares": {"O": 0.39, "Si": 0.0, "Hf": 0.05, "Ba": 0.07, "Bi": 0.48}, "threshold_shift_V": 1.118, "largest_force_left_eV_per_angstrom": 0.238, "dopants": {"Ba": {"effective_coordination_number": 4.58, "oxygen_bond_angstrom": 2.651, "share_of_its_oxygens_on_Si": 0.48, "share_of_its_oxygens_on_Hf": 0.52}, "Bi": {"effective_coordination_number": 3.83, "oxygen_bond_angstrom": 2.208, "share_of_its_oxygens_on_Si": 0.5, "share_of_its_oxygens_on_Hf": 0.5}}, "Si_O_Si_bridges": 43, "oxygens_on_one_Si": 10, "O_O_bonds": 0}, "structure_from_the_learned_potentials": {"cell_angstrom": [10.5, 10.5, 30.0], "elements": "O Si O O Si Si O O O O O Si O Si O Si O O Si O O O O Si Si O Si O Si O Si O O O Si Si O O Si O O O Si O Si O Si Si Si O O O Si Si O O O Si O O O O O O O Si O O O O O O O O O Hf Hf O O O O O O O O Hf O O O O O O O Hf O O O O O O Hf Hf O O O O Hf O Hf Hf O O O Hf Hf O O O O Hf O O O Hf O Hf O O O Hf Hf Hf O Hf O Hf O Hf Hf Hf Hf O O Hf O Ba O Ba O O Bi O Bi Bi O O Bi O Ba O Ba O", "tags": "100000110010011000101101101111001010101110010001001100001110001000001010212211122222122112221212211112211111122111121221112122222222221111221111111111111111111111", "positions_angstrom": [[8.255, 9.434, 9.846], [5.124, 1.172, 6.438], [5.323, 3.706, 8.776], [8.865, 1.651, 6.141], [7.66, 2.62, 6.66], [10.136, 1.412, 7.111], [7.936, 2.532, 12.641], [3.311, 10.396, 11.096], [8.237, 4.099, 6.407], [4.528, 6.225, 8.782], [0.104, 7.836, 12.703], [8.641, 9.618, 8.268], [7.549, 8.554, 5.416], [4.673, 0.758, 11.212], [5.361, 1.416, 12.575], [0.167, 6.698, 8.802], [8.772, 8.165, 7.566], [3.753, 8.69, 9.243], [2.634, 9.797, 9.681], [9.89, 0.076, 7.989], [9.743, 1.66, 10.84], [4.479, 9.576, 15.637], [0.75, 8.021, 8.006], [1.014, 7.9, 11.39], [8.967, 0.133, 14.87], [2.434, 0.303, 8.301], [6.903, 9.065, 10.695], [7.096, 8.569, 12.2], [2.79, 3.046, 10.734], [3.29, 4.484, 10.188], [5.025, 7.752, 8.826], [9.002, 6.321, 5.597], [6.544, 2.179, 10.499], [10.246, 2.674, 8.139], [9.413, 1.885, 12.412], [6.013, 2.256, 8.972], [10.194, 0.398, 15.903], [3.163, 4.462, 7.378], [10.365, 2.848, 9.812], [2.563, 3.218, 12.319], [5.802, 10.265, 10.59], [3.552, 1.296, 6.057], [1.809, 5.321, 7.076], [7.593, 0.903, 15.301], [9.44, 5.14, 6.626], [1.423, 5.681, 8.629], [2.34, 0.419, 6.692], [1.52, 3.206, 13.565], [8.935, 7.883, 5.957], [7.305, 10.165, 7.543], [1.286, 9.218, 10.367], [10.488, 2.962, 13.088], [4.047, 4.688, 8.77], [1.264, 8.144, 6.456], [5.156, 1.198, 8.076], [0.493, 4.634, 6.356], [6.192, 7.781, 9.942], [6.419, 2.677, 12.056], [1.482, 2.56, 9.986], [9.471, 5.82, 8.103], [0.996, 1.225, 6.286], [10.416, 8.448, 5.553], [2.412, 7.168, 11.616], [2.024, 6.709, 6.21], [6.22, 2.295, 5.948], [6.49, 9.203, 6.495], [7.465, 2.416, 8.264], [5.609, 8.139, 7.35], [10.41, 7.1, 10.316], [2.268, 9.375, 6.169], [5.896, 4.129, 12.367], [5.518, 10.246, 5.76], [4.437, 5.009, 24.534], [1.738, 5.055, 17.1], [6.921, 10.257, 22.766], [8.396, 3.258, 24.153], [1.609, 8.321, 19.059], [5.639, 8.46, 20.928], [0.122, 6.854, 18.765], [1.671, 3.254, 22.768], [4.439, 8.506, 24.531], [6.918, 3.259, 22.771], [9.643, 3.266, 22.566], [4.439, 1.508, 24.531], [6.629, 5.28, 16.816], [5.806, 5.009, 23.061], [4.396, 10.26, 22.574], [10.45, 5.034, 20.806], [3.65, 6.434, 15.425], [1.671, 6.754, 22.77], [1.997, 1.502, 24.581], [9.691, 1.51, 24.52], [8.501, 9.76, 18.645], [0.558, 5.005, 23.053], [2.636, 8.206, 17.351], [7.251, 8.509, 24.582], [1.996, 5.002, 24.583], [5.216, 3.42, 18.574], [7.802, 6.61, 19.312], [5.589, 1.565, 20.962], [1.533, 1.662, 19.124], [0.561, 8.504, 23.05], [4.392, 6.76, 22.575], [5.253, 5.045, 20.755], [7.882, 3.917, 19.462], [2.54, 3.602, 19.615], [9.344, 3.07, 20.47], [3.192, 8.789, 20.214], [6.995, 8.565, 19.177], [0.561, 1.504, 23.05], [7.252, 1.507, 24.581], [8.33, 8.595, 20.828], [8.407, 1.348, 20.305], [9.556, 10.208, 20.34], [4.378, 3.102, 20.355], [1.997, 8.506, 24.581], [0.77, 10.221, 18.992], [6.92, 6.757, 22.771], [1.674, 10.255, 22.765], [1.179, 4.982, 18.998], [5.658, 10.09, 18.842], [2.442, 6.378, 19.794], [9.69, 5.01, 24.527], [9.454, 6.92, 20.473], [9.691, 8.506, 24.522], [8.397, 6.756, 24.154], [4.391, 3.263, 22.576], [9.644, 6.759, 22.566], [7.249, 5.007, 24.584], [3.142, 3.254, 24.16], [8.397, 10.256, 24.151], [5.808, 1.507, 23.059], [9.647, 10.258, 22.566], [3.143, 10.254, 24.157], [0.375, 8.422, 20.88], [6.454, 5.116, 18.76], [0.392, 1.514, 20.917], [4.219, 6.932, 20.463], [3.143, 6.754, 24.16], [5.809, 8.508, 23.059], [4.572, 10.308, 20.45], [8.394, 9.074, 14.817], [0.084, 3.152, 18.84], [4.585, 7.902, 16.545], [6.036, 7.45, 14.781], [4.43, 6.218, 12.392], [2.26, 1.522, 17.263], [3.785, 3.613, 16.193], [3.245, 1.259, 20.07], [6.666, 8.219, 17.15], [7.735, 6.964, 15.909], [9.838, 4.215, 10.395], [1.577, 6.398, 15.48], [1.802, 0.27, 15.666], [4.066, 2.078, 10.431], [1.732, 4.643, 14.283], [6.343, 9.615, 14.139], [5.132, 6.892, 18.698], [7.301, 1.434, 17.853], [2.1, 2.077, 14.581], [8.938, 5.839, 11.966], [9.469, 0.553, 13.345]]}, "structure_after_r2SCAN": {"cell_angstrom": [10.5, 10.5, 30.0], "elements": "O Si O O Si Si O O O O O Si O Si O Si O O Si O O O O Si Si O Si O Si O Si O O O Si Si O O Si O O O Si O Si O Si Si Si O O O Si Si O O O Si O O O O O O O Si O O O O O O O O O Hf Hf O O O O O O O O Hf O O O O O O O Hf O O O O O O Hf Hf O O O O Hf O Hf Hf O O O Hf Hf O O O O Hf O O O Hf O Hf O O O Hf Hf Hf O Hf O Hf O Hf Hf Hf Hf O O Hf O Ba O Ba O O Bi O Bi Bi O O Bi O Ba O Ba O", "tags": "100000110010011000101101101111001010101110010001001100001110001000001010212211122222122112221212211112211111122111121221112122222222221111221111111111111111111111", "positions_angstrom": [[8.262, 9.446, 9.838], [5.124, 1.172, 6.438], [5.323, 3.706, 8.776], [8.865, 1.651, 6.141], [7.66, 2.62, 6.66], [10.136, 1.412, 7.111], [7.88, 2.121, 12.632], [3.288, 10.395, 11.086], [8.237, 4.099, 6.407], [4.528, 6.225, 8.782], [0.456, 7.765, 12.783], [8.641, 9.618, 8.268], [7.549, 8.554, 5.416], [4.642, 0.762, 11.186], [5.29, 1.38, 12.58], [0.167, 6.698, 8.802], [8.772, 8.165, 7.566], [3.753, 8.69, 9.243], [2.635, 9.794, 9.664], [9.89, 0.076, 7.989], [9.663, 1.547, 10.689], [4.406, 9.591, 15.222], [0.75, 8.021, 8.006], [1.167, 7.82, 11.323], [9.253, -0.204, 14.687], [2.434, 0.303, 8.301], [6.905, 9.083, 10.651], [7.173, 8.601, 12.14], [2.745, 3.07, 10.747], [3.275, 4.482, 10.172], [5.025, 7.752, 8.826], [9.002, 6.321, 5.597], [6.486, 2.147, 10.505], [10.246, 2.674, 8.139], [9.392, 1.641, 12.284], [6.013, 2.256, 8.972], [10.592, -0.165, 15.591], [3.163, 4.462, 7.378], [10.34, 2.785, 9.789], [2.478, 3.302, 12.322], [5.779, 10.257, 10.586], [3.552, 1.296, 6.057], [1.809, 5.321, 7.076], [7.991, 0.686, 15.192], [9.44, 5.14, 6.626], [1.423, 5.681, 8.629], [2.34, 0.419, 6.692], [1.258, 3.42, 13.411], [8.935, 7.883, 5.957], [7.305, 10.165, 7.543], [1.305, 9.185, 10.366], [10.349, 2.827, 12.883], [4.047, 4.688, 8.77], [1.264, 8.144, 6.456], [5.156, 1.198, 8.076], [0.493, 4.634, 6.356], [6.189, 7.783, 9.942], [6.425, 2.565, 12.088], [1.448, 2.525, 10.024], [9.471, 5.82, 8.103], [0.996, 1.225, 6.286], [10.416, 8.448, 5.553], [2.561, 7.09, 11.416], [2.024, 6.709, 6.21], [6.22, 2.295, 5.948], [6.49, 9.203, 6.495], [7.465, 2.416, 8.264], [5.609, 8.139, 7.35], [10.463, 7.057, 10.357], [2.268, 9.375, 6.169], [6.076, 4.053, 12.46], [5.518, 10.246, 5.76], [4.202, 5.13, 24.024], [1.469, 5.284, 16.55], [6.686, 10.378, 22.256], [8.161, 3.379, 23.643], [1.376, 8.454, 18.5], [5.401, 8.592, 20.421], [-0.126, 7.0, 18.237], [1.436, 3.376, 22.258], [4.204, 8.628, 24.021], [6.683, 3.38, 22.261], [9.409, 3.387, 22.056], [4.204, 1.629, 24.021], [6.241, 5.303, 16.427], [5.571, 5.13, 22.551], [4.162, 10.381, 22.064], [10.246, 5.151, 20.296], [3.415, 6.584, 14.84], [1.436, 6.876, 22.26], [1.762, 1.624, 24.071], [9.456, 1.631, 24.01], [8.284, 9.918, 18.165], [0.323, 5.126, 22.543], [2.502, 8.362, 16.864], [7.016, 8.63, 24.072], [1.761, 5.123, 24.073], [5.072, 3.474, 18.189], [7.564, 6.734, 18.835], [5.362, 1.67, 20.459], [1.364, 1.754, 18.601], [0.326, 8.625, 22.54], [4.158, 6.881, 22.065], [5.026, 5.172, 20.278], [7.74, 4.06, 18.951], [2.388, 3.729, 18.926], [9.198, 3.195, 19.949], [2.949, 8.916, 19.692], [6.797, 8.72, 18.694], [0.326, 1.625, 22.54], [7.017, 1.628, 24.071], [8.124, 8.715, 20.331], [8.215, 1.492, 19.815], [9.352, 10.339, 19.84], [4.117, 3.199, 19.894], [1.762, 8.627, 24.071], [0.551, 10.346, 18.541], [6.685, 6.878, 22.261], [1.439, 10.376, 22.254], [0.963, 5.112, 18.394], [5.43, 10.212, 18.344], [2.194, 6.506, 19.27], [9.455, 5.131, 24.017], [9.253, 7.035, 19.958], [9.456, 8.627, 24.012], [8.162, 6.877, 23.644], [4.156, 3.384, 22.066], [9.409, 6.88, 22.055], [7.014, 5.128, 24.074], [2.907, 3.375, 23.65], [8.162, 10.377, 23.641], [5.574, 1.628, 22.549], [9.412, 10.379, 22.055], [2.909, 10.375, 23.647], [0.162, 8.531, 20.38], [6.229, 5.208, 18.395], [0.195, 1.657, 20.418], [3.949, 7.077, 19.951], [2.908, 6.875, 23.65], [5.574, 8.629, 22.549], [4.322, 10.43, 19.939], [8.542, 8.797, 14.594], [-0.089, 3.235, 18.289], [4.403, 7.897, 16.091], [5.972, 7.417, 14.402], [4.657, 6.257, 12.184], [2.411, 1.366, 16.959], [3.606, 3.984, 16.0], [2.964, 1.412, 19.75], [6.526, 8.253, 16.7], [7.584, 6.84, 15.607], [9.8, 4.149, 10.358], [1.293, 6.796, 14.792], [2.098, 0.406, 15.146], [4.014, 2.095, 10.463], [0.967, 4.986, 13.694], [6.503, 9.604, 14.004], [4.85, 6.968, 18.191], [7.072, 1.611, 17.418], [1.808, 2.575, 14.673], [9.056, 5.618, 12.007], [9.659, 0.293, 13.143]]}, "run_times": ["melt and quench of 2 cells with the learned potential PET-MAD, 64 runs (162 atoms): 2,281 to 5,493 s each on 4 vCPUs (AMD EPYC, Intel Xeon).", "r²SCAN relaxation, 128 runs (162 atoms): 98 to 1,058 s each on 16 vCPUs (AMD EPYC, Intel Xeon).", "HSE06 single point, 4 runs (162 atoms): 398 to 1,083 s each on 16 vCPUs (AMD EPYC, Intel Xeon)."]}